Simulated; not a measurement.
{"formula": "Tl2PdI2Br4", "space_group": "C2/m", "property": "orbital make-up of the electronic states", "method": {"name": "r²SCAN+rVV10, with Löwdin's projections of the states", "program": "our DFT code", "known_error": "In our tests on 61 crystals, our DFT code and VASP agreed within 0.05 eV on a centre and 1 point on a share nine times in ten, but another choice of orbitals often changes a share by 10 to 60% of itself, and typically moves a centre by 0.1 eV, or by 0.3 for an early metal's d and 0.7 for a metal's p."}, "notes": ["Our DFT code projects the states on free atoms' orbitals, made orthogonal by Löwdin's method, and our own script averages over energy, so counts and shares are approximate.", "A shell's centre is the mean energy of the middle 80% of its filled states, over all its element's atoms, and its marks are the means around their 10% and 90% points. Its count includes its share of the bonds, so a formally empty shell has one too.", "The shares of the highest filled and the lowest empty state are means over any states that are degenerate with them. Those within 0.3 eV can differ, since a flatter band nearby can outweigh that state.", "The rest of the states lies in shells that aren't named, such as most elements' outer s, or in no orbital, as between the atoms. Most metals' empty p shells aren't projected on, so their neighbours' counts and shares take in part of that weight.", "These states are calculated without spin–orbit coupling, which would split Br 4p, I 5p and Tl 6p.", "The remaining notes are on the crystal's structure and ground state.", "With spin–orbit coupling a gap in r²SCAN+rVV10 is usually too narrow, so it needn't be nearer the real one than the gap without."], "caution": "The crystal's structure or ground state is in some doubt; see the notes after the results.", "values": {"filled_shells": {"Tl 6s": {"electrons_per_atom": 2.0, "centre_eV": -3.74, "lower_mark_eV": -5.0, "upper_mark_eV": -0.8}, "Tl 6p": {"electrons_per_atom": 0.8, "centre_eV": null, "lower_mark_eV": null, "upper_mark_eV": -1.0}, "Pd 4d": {"electrons_per_atom": 8.7, "centre_eV": -3.58, "lower_mark_eV": -4.8, "upper_mark_eV": -1.3}, "I 5p": {"electrons_per_atom": 5.1, "centre_eV": -1.51, "lower_mark_eV": -4.2, "upper_mark_eV": -0.3}, "Br 4p": {"electrons_per_atom": 5.3, "centre_eV": -2.11, "lower_mark_eV": -4.5, "upper_mark_eV": -0.6}}, "shares_within_0.3_eV_of_the_valence_band_top_percent": {"I 5p": 59, "Br 4p": 32, "Tl 6s": 5, "Pd 4d": 2, "Tl 6p": 1, "the rest": 1}, "shares_within_0.3_eV_of_the_conduction_band_bottom_percent": {"I 5p": 40, "Pd 4d": 28, "Br 4p": 26, "Tl 6p": 1, "the rest": 4}, "shares_of_the_highest_filled_state_percent": {"I 5p": 64, "Br 4p": 30, "Tl 6s": 3, "Tl 6p": 1, "the rest": 1}, "shares_of_the_lowest_empty_state_percent": {"I 5p": 43, "Pd 4d": 30, "Br 4p": 21, "Tl 6p": 1, "Tl 6s": 1, "the rest": 5}}, "structure": {"cell": {"a": 11.814, "b": 7.35, "c": 8.264, "beta": 128.81}, "sites": [["Tl", "4i", 0.2508, 0, 0.7344], ["Pd", "2a", 0, 0, 0], ["I", "4i", 0.2843, 0, 0.3332], ["Br", "8j", 0.0422, 0.2393, 0.8297]], "relaxed_in": "r²SCAN+rVV10", "starting_structure": "a calculated one from the Alexandria database"}, "ground_state": {"method": "r²SCAN+rVV10", "program": "our DFT code", "energy_above_hull_meV_per_atom": 9, "magnetic_order": "none"}, "notes_on_the_results": {"notes": ["Part of Tl 6p lies far down, among the s bands, which pull its lower mark down to −14.3 eV, and can pull its centre too, which comes out at −4.20 eV, so neither is given as a value.", "Energies are from the valence-band top, and states are counted down to −12 eV, or −17 for Tl 6s, Tl 6p, I 5p and Br 4p. A shell may have gaps between its marks, so its centre is a mean and needn't be a level. Weight in a distant band can pull a mark far out, and the centre too.", "The remaining notes are on the crystal's structure and ground state.", "In r²SCAN+rVV10, a gap as narrow as this crystal's is often half the real one, or less."]}, "run_times": {"this_property": ["Our DFT code, r²SCAN+rVV10 single point with density of states (9 atoms, 6×6×6 k-mesh, 10×10×10 k-mesh for the density of states): 58 s on 16 vCPUs (Intel Xeon)."]}}